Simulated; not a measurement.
{"material": "amorphous Ge₃₂Sb₃₂Se₃₆", "nominal_atomic_percent": {"Ge": 32.0, "Sb": 32.0, "Se": 36.0}, "how_its_cells_were_made": "A learned potential (a NEP) cooled 6 melts of about 100 atoms (starting temperature 1200 K) at 0.7 K/ps, under 0.3 GPa, and another, PET-MAD, annealed them. VASP, in r²SCAN+rVV10 without spin, then relaxed each glass's atoms and volume at 0 K. The melts were cooled under a load, which was chosen to bring six trial glasses near their measured densities. So fast a quench leaves more disorder than a real glass has, and the composition may really crystallise or unmix.", "cell": "Number 6 of 6. One cell's values scatter about the glass's.", "atoms_in_the_cell": {"Ge": 32, "Sb": 32, "Se": 36}, "structure": {"method": "A learned potential's quench, last relaxed in r²SCAN+rVV10 by our DFT code.", "cubic_cell_side_angstrom": 14.187, "positions_angstrom": {"Ge": [[11.98, 10.48, 13.62], [11.26, 9.43, 1.6], [13.2, 2.83, 10.06], [0.3, 3.61, 8.06], [1.3, 5.91, 1.79], [9.65, 2.43, 1.8], [7.66, 10.21, 6.28], [1.87, 8.5, 8.53], [5.52, 3.85, 12.29], [8.44, 11.31, 4.2], [2.28, 3.32, 11.03], [9.26, 6.84, 12.95], [13.9, 8.21, 11.29], [2.46, 7.93, 4.81], [10.68, 5.84, 0.56], [8.09, 2.35, 14.03], [9.45, 9.2, 3.25], [6.27, 10.91, 10.06], [0.83, 1.91, 6.33], [10.54, 12.5, 13.45], [12.34, 4.78, 11.35], [11.22, 0.54, 1.61], [8.82, 5.03, 11.26], [4.95, 13.47, 13.2], [11.27, 11.38, 6.8], [4.37, 7.25, 3.35], [7.27, 8.35, 12.8], [4.68, 1.14, 7.6], [4.38, 8.62, 1.21], [6.8, 12.02, 12.24], [6.71, 6.96, 4.23], [3.76, 10.67, 9.97]], "Sb": [[11.16, 8.54, 11.92], [8.2, 7.53, 6.56], [10.54, 7.42, 4.94], [14.13, 13.57, 9.31], [9.8, 9.19, 9.48], [1.52, 10.56, 1.94], [5.86, 12.01, 2.76], [7.47, 12.22, 8.09], [12.44, 1.0, 5.86], [0.8, 10.97, 12.43], [2.04, 2.92, 4.15], [12.61, 9.32, 5.62], [4.01, 11.24, 0.7], [12.89, 5.33, 6.62], [9.93, 4.81, 2.98], [13.35, 0.19, 3.22], [12.25, 3.61, 4.32], [6.95, 4.03, 6.4], [8.35, 1.47, 6.08], [6.49, 4.83, 9.95], [1.74, 10.52, 4.83], [5.5, 0.71, 3.07], [9.5, 2.48, 11.71], [10.68, 5.92, 9.56], [4.3, 11.75, 5.18], [14.06, 2.84, 2.25], [2.5, 0.12, 3.47], [10.11, 12.01, 9.2], [5.61, 1.3, 11.47], [0.01, 12.74, 0.48], [7.53, 2.1, 9.5], [7.07, 8.41, 10.13]], "Se": [[3.48, 1.48, 10.08], [0.46, 2.05, 11.82], [5.36, 9.57, 6.05], [12.03, 0.29, 13.46], [12.46, 7.36, 1.09], [6.76, 4.34, 0.08], [0.05, 5.95, 12.13], [2.81, 12.39, 11.33], [5.2, 7.39, 13.48], [8.57, 1.05, 3.48], [2.88, 7.0, 6.98], [0.6, 6.66, 4.06], [13.43, 12.65, 6.9], [8.86, 13.26, 11.8], [2.06, 4.79, 9.2], [4.48, 3.29, 6.48], [1.95, 8.24, 0.68], [6.77, 0.42, 0.45], [12.75, 10.45, 3.23], [6.86, 4.54, 3.86], [3.11, 8.39, 10.58], [2.09, 0.18, 0.82], [11.97, 0.88, 9.49], [7.71, 7.88, 2.24], [9.81, 12.78, 1.51], [6.21, 0.02, 5.68], [3.28, 4.34, 12.91], [10.82, 4.06, 7.73], [10.22, 12.73, 5.14], [2.44, 0.18, 6.87], [13.77, 7.96, 8.8], [7.6, 10.46, 13.88], [11.6, 3.94, 13.53], [13.09, 11.65, 10.72], [3.66, 5.29, 2.24], [2.26, 10.81, 8.05]]}}, "density": {"method": "The volume that VASP's r²SCAN+rVV10 gave after the learned potential's quench.", "known_error": "It was about 4% under the measured density in 32 chalcogenide glasses and films.", "g_per_cm3": 5.27}, "thermal_conductivity": {"method": "Calculated by the harmonic theory of Allen and Feldman, in r²SCAN+rVV10 without spin, by our plane-wave PAW DFT code. That relaxed the cell's atoms again at its volume, to 0.003 eV/Å, and found its force constants by perturbation theory, at 300 eV and Γ. They were interpolated to 4×4×4 wavevectors. The long-ranged forces of the Born charges are left out in this cell, where the filled and empty levels at that k-point, which may be a defect's, lie within 0.5 eV, and the levels there are smeared by 0.05 eV. A mode's diffusivity sums its couplings to the others by the heat flux, and we gave that sum's delta function a Gaussian's standard deviation of 0.39 meV, which is four spacings of the lower half of the modes. The modes have Bose–Einstein statistics, and the structure is frozen at every temperature. Anharmonicity, the long free paths of sound waves, any electrons' heat and a film's interfaces are left out.", "known_error": "It usually reads low, and it failed its check on changes. For about 35 chalcogenide glasses and films at room temperature, it gave a median of about 0.75 of the measured value, and 0.6 to 1.15 for eight in ten. Most bulk selenides read about 0.7, as did Ge₂Sb₂Te₅, the best-measured film, while one laboratory's films and two Te-rich glasses mostly read high. It followed the changes among bulk Ge–Ga–Se glasses, but among like tellurides it did worse than assuming none. Other temperatures are unchecked, and many such glasses soften or crystallise below 600 K.", "at_300_k_w_per_m_k": 0.165, "along_x_y_and_z_at_300_k_w_per_m_k": [0.168, 0.157, 0.169], "by_temperature_w_per_m_k": {"100 K": 0.151, "150 K": 0.159, "200 K": 0.162, "250 K": 0.164, "300 K": 0.165, "400 K": 0.166, "500 K": 0.166, "600 K": 0.166}}, "run_times": ["r²SCAN+rVV10 relaxation, perturbation theory and Allen–Feldman sums in our DFT code (100 atoms): 940 s on 16 vCPUs (AMD EPYC)."]}